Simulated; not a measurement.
{"step": "Ir(MeCp)(cod)* → Ir(MeCp)* + cod*", "covered_by": "(MeCp)*, 2 in the cell, or 1.1 a nm²", "abbreviations": {"MeCp": "methylcyclopentadienyl, C6H7", "cod": "1,5-cyclooctadiene, C8H12"}, "face": "Ir(211)", "about": "Part of a network of reactions for the thermal atomic layer deposition of Ir on itself. The slab was cut from the crystal at rev-vdW-DF2's lattice (a = 3.859 Å), and is 8.5 Å thick, with its lowest 50% of atoms held. It has (111) terraces three atoms wide, between (100) steps. In rev-vdW-DF2's tests of this slab with Cl, CO and an adatom, a finer k-mesh than the energies' moved an energy of adsorption by up to 0.008 eV (0.4%), a wider cell (where the site was the same) by 0.009 eV (0.5%), and more held layers by 0.02 eV (1.2%), where the percentages are of those energies' mean size.", "method": "Plane-wave PAW DFT in our DFT code. rev-vdW-DF2 made the structures and vibrations, from starts that learned potentials proposed, and r²SCAN+rVV10, optB88-vdW and RPBE are single points on those structures. optB88-vdW is close kin to rev-vdW-DF2, so their agreement shows little. RPBE has no dispersion, so it binds large fragments too weakly, to the slab and to each other. A star marks what is adsorbed. Energies are electronic, with no zero-point energy unless they say so. PET-MAD ran with D3 dispersion. The slab is Ir120, with its lowest 60 atoms held, in a cell of 1.82 nm² by 27.5 Å, with a dipole correction. Its k-mesh is 2×2 shifted for structures and 2×2 shifted for energies, which are extrapolated from a Gaussian smearing of 0.2 eV. Each energy had a search for lower electronic states. rev-vdW-DF2's also tested for a magnet, and the other methods have spin only where it found one. In a bond or a structure the slab's atoms are marked (s) and the layer's (l), and z is from the slab's highest atom under the layer alone. Atoms count as bonded within 1.22 times the sum of their covalent radii plus 0.1 Å, and hollows of different stacking aren't told apart. Wavenumbers are with the slab held still, so by the reduced mass the stretch of a bond to one of its atoms is too low, by up to about half where that atom is much the lighter. The layer is held still too, so the stretch of a heavy atom's bond to one of its light atoms can be several times too low. The layer's copies are spectators, and whatever the equation names is added to them. Every structure has that same count, which stay whole on the slab but are arranged anew, and its energy is taken against the layer alone, as its own search arranged it, which needn't be the lowest way. What is added can squeeze the spectators into the rest of a small cell, which can cost more than on a wide face at this coverage. Only a metal atom that is added, bare or in a complex, may bond to spectators, and not if one of its ligands is their like. Any other bond to one counts as another species, and so as another step. Whether such a layer would form, or last at a process's temperature, isn't tested here. Each reactant and product is at its lowest found, in a cell of its own with the whole layer. But Ir(MeCp)(cod)* was sought by landing the free molecule, so a lower form may lie behind a barrier. A path may pass through such a form, and the values still count from the given one.", "the_layer_alone_in_rev-vdW-DF2": {"copies_by_their_bonds": {"C to 1 Ir (×5)": 2}}, "search": "The learned potential PET-MAD began 32 scans, tried tops in 96 further arrangements of the spectators, and refined the lowest. DFT tried 3 of its lowest paths, and a lower one may exist. Moves between sites, of the spectators too, are taken to be faster than the step.", "known_errors": ["Against 15 barriers of small molecules on Ru, Rh, Ir and NiAl, derived from measurements (three are those of functionals that match molecular beams, one of them RPBE), the mean absolute error was 0.41 eV (46% of the mean size) in rev-vdW-DF2, 0.50 (55%) in r²SCAN+rVV10, 0.35 (39%) in optB88-vdW and 0.16 (18%) in RPBE. On average rev-vdW-DF2 put the 7 from the gas 0.56 eV (77%) too low, the 5 splittings on the surface 0.29 eV (31%) too low and the 3 recombinations 0.28 eV (22%) too high. In rev-vdW-DF2, 29 differences between them of over 0.2 eV (0.87 on average) were 58% off, and 86% had the right sign. So rev-vdW-DF2 missed our pass mark (0.2 eV and 25%, with differences under 50% off and 85% right in sign). RPBE met it. Trends between faces are barely tested. No measured case had a halogen, a precursor or a large ligand, or was on Mo or a silicide.", "In all 26 whole reactions that were checked against tabulated enthalpies (of metal halides, carbonyls and RuO₄), all four methods put the way from the gaseous precursor to the film too far uphill, by a mean 1.6 to 1.9 eV a molecule (47% to 57% of the mean size). Their spread doesn't show this error, and how it's shared among the steps is unknown.", "That check is of clean faces. Among spectators only two values were checked, water's binding among O on Ru and CO's barrier to burning among O on Rh (with 0.44 of a layer, against the measured 0.5), and the mean absolute error was 0.18 eV (20% of the mean size) in rev-vdW-DF2, 0.33 (37%) in r²SCAN+rVV10, 0.18 (21%) in optB88-vdW and 0.27 (30%) in RPBE. These are too few for a pass.", "A lower arrangement may exist. A fragment that is no step's reactant has seldom had such a start.", "Of 161 random states and tops on covered faces, a search twice as long from another seed found one lower by over 0.1 eV for 29 (18%), by 1.12 eV at most, and only a higher one for 25. It found one for 1 of the 2 that had none.", "In 14 random cases with no spin in the narrower cells, VASP's r²SCAN+rVV10 gave the saddles' heights over their two ends within 0.008 eV of this program's on average (1.0% of their mean size), and 0.04 eV at worst."], "outcome": "The top is a saddle that was converged on DFT's forces, with a negative curvature along its mode. DFT relaxations from its two sides gave the structures before and after it. Those could stop at 0.05 eV/Å, so either may be a shelf and no true minimum. It's the highest point of a path of several stages, not all of which DFT followed. The Ir–C distance is already 2.64 Å in the minimum before this saddle, which is past what counts as a bond. DFT also followed that first stretch, and its top lies 0.23 eV lower in rev-vdW-DF2.", "top_above_the_reactants_eV": {"covered": {"rev-vdW-DF2": 0.81, "r²SCAN+rVV10": 0.75, "optB88-vdW": 0.99, "RPBE": 1.24, "range": "0.49 eV, 52% of their mean size (0.24 eV without RPBE)"}, "clean": {"rev-vdW-DF2": 0.78, "r²SCAN+rVV10": 0.72, "optB88-vdW": 0.82, "RPBE": 0.85}}, "top_above_the_free_molecule_eV": {"covered": {"rev-vdW-DF2": -2.85, "r²SCAN+rVV10": -3.6, "optB88-vdW": -2.7, "RPBE": 0.93, "range": "4.53 eV, 180% of their mean size (0.90 eV without RPBE)", "signs": "differ, but only by RPBE's"}, "clean": {"rev-vdW-DF2": -3.58, "r²SCAN+rVV10": -4.35, "optB88-vdW": -3.43, "RPBE": -0.28}}, "rise_of_the_top_from_the_clean_face_eV": {"rev-vdW-DF2": 0.73, "r²SCAN+rVV10": 0.75, "optB88-vdW": 0.73, "RPBE": 1.21, "range": "0.48 eV, 56% of their mean size (0.02 eV without RPBE)", "signs": "agree"}, "entrance": "PET-MAD pressed the molecule through the layer onto the slab and lifted it off in several ways, and DFT relaxed only the highest point of the lowest one or two, with the height of its centre held and springs that keep its bonds from stretching far, which can raise it. A point whose layer then moved by over 0.8 Å is passed over, so the easiest way in may be lower. It lay 5.1 Å from the slab, and at -0.20 eV against the free molecule in rev-vdW-DF2. So no clear barrier over the gas was seen, but the potential may hide one further in.", "rates": {"about": "By transition-state theory, at kT/h over the highest in free energy of the top and the two sides, with no tunnelling, diffusion or count of equivalent paths. Where two fragments meet, a constant is per site, and is to be multiplied by both coverages. The adsorbate's atoms vibrate harmonically on a rigid slab, with imaginary modes and those under 50 cm⁻¹ raised to that, which understates the entropy of what is loosely bound. They leave out the layer's own vibrations and the entropy of its arrangements. The products apart have no energy here, so no rise to them is counted.", "°C": [200, 300, 400], "forward": {"rev-vdW-DF2_zero_point_change_to_the_top_eV": -0.13, "rev-vdW-DF2_prefactor_over_the_top_at_300_°C_per_s": "9.6e+12", "log10_rate_constant_per_s": {"rev-vdW-DF2": [5.6, 7.0, 7.9], "r²SCAN+rVV10": [6.2, 7.5, 8.4], "optB88-vdW": [3.7, 5.3, 6.5], "RPBE": [1.1, 3.2, 4.7], "range": [5.1, 4.3, 3.7], "range_without_RPBE": [2.5, 2.2, 1.9]}}, "from_the_gas": {"about": "Of an ideal gas that is trapped at every collision, and then either leaves or takes this step, on 15 sites a nm². It assumes a free way to where the path begins, which may be a ready hole in the layer, so the real chance may be orders of magnitude lower.", "collisions_per_site_and_s_at_10_Pa": [4100.0, 3800.0, 3500.0], "log10_chance_per_collision_if_the_way_in_is_free": {"rev-vdW-DF2": [0.0, 0.0, 0.0], "r²SCAN+rVV10": [0.0, 0.0, 0.0], "optB88-vdW": [0.0, 0.0, 0.0], "RPBE": [-15.5, -14.0, -12.8], "range": [15.5, 14.0, 12.8], "range_without_RPBE": [0.0, 0.0, 0.0]}}}, "in_rev-vdW-DF2": {"apart": {"Ir(MeCp)(cod)*": "Ir to 2 Ir; C to 1 Ir (×5)"}, "along_the_path": {"before": {"eV_against_the_top_on_the_structures_mesh": -0.24, "parting_Ir1–C27_Å": 2.64, "bonded": "Ir to 5 Ir; C to 1 Ir (×8)"}, "top": {"eV_against_the_top_on_the_structures_mesh": 0.0, "parting_Ir1–C27_Å": 2.79, "bonded": "Ir to 5 Ir; C to 1 Ir (×6); C to 2 Ir; H to 1 Ir"}, "after": {"eV_against_the_top_on_the_structures_mesh": -0.5, "parting_Ir1–C27_Å": 2.91, "bonded": "Ir to 5 Ir; C to 1 Ir (×7); C to 2 Ir; H to 1 Ir"}}, "at_the_top": {"bonds_to_the_slab_Å": {"Ir1–Ir(s)": [2.55, 2.57, 2.67, 2.71, 2.96], "C6–Ir(s)": [2.22], "C9–Ir(s)": [2.12], "C11–Ir(s)": [2.16], "C13–Ir(s)": [2.2], "C15–Ir(s)": [2.16], "C25–Ir(s)": [2.1, 2.46], "H26–Ir(s)": [1.91], "C27–Ir(s)": [2.24]}, "own_bonds_Å": {"C2–C6": 1.5, "Ir1–C7": 2.19, "C6–C7": 1.53, "C7–C9": 1.53, "C9–C11": 1.53, "C6–C13": 1.45, "C11–C13": 1.48, "C15–C17": 1.45, "C17–C19": 1.53, "C19–C22": 1.56, "C22–C25": 1.52, "C25–H26": 1.17, "C25–C27": 1.45, "C27–C29": 1.52, "C15–C32": 1.52, "C29–C32": 1.52}, "bader_charge_e": -0.5, "bader_charges_e": {"Ir1": 0.1, "C2": 0.02, "C6": -0.06, "C7": -0.13, "C9": -0.1, "C11": -0.1, "C13": -0.11, "C15": -0.1, "C17": -0.09, "C19": 0.04, "C22": 0.04, "C25": -0.14, "C27": -0.11, "C29": 0.06, "C32": 0.04}, "work_function_eV": {"the_layer_alone": 4.48, "with_it": 3.69}, "wavenumbers_cm-1": "73i 74 87 101 122 128 132 133 158 167 181 194 202 218 230 261 290 325 329 368 403 410 444 447 480 518 542 580 606 623 653 699 714 729 785 799 801 817 826 838 851 871 883 894 914 923 947 955 965 971 983 993 997 1017 1063 1103 1112 1157 1174 1180 1188 1194 1201 1217 1242 1255 1259 1261 1292 1300 1322 1336 1337 1350 1354 1367 1390 1393 1401 1404 1415 1420 1440 2173 2721 2740 2851 2861 2871 2880 2883 2910 2923 2942 2953 2956 2985 2993 2996 3045 3056 3100", "to_the_nearest_spectators_Å": ["H16–H(l) 1.71", "H12–H(l) 2.00"], "structure_Å": "Ir1 0.00 0.00 0.75; C2 3.17 1.21 2.71; H3 2.61 2.00 2.19; H4 2.70 1.08 3.71; H5 4.21 1.55 2.86; C6 3.12 -0.09 1.95; C7 1.77 -0.79 1.78; H8 1.28 -0.81 2.79; C9 2.19 -2.18 1.33; H10 1.49 -3.00 1.55; C11 3.64 -2.43 1.76; H12 3.83 -3.22 2.51; C13 4.16 -1.08 2.07; H14 5.07 -0.92 2.66; C15 -3.06 0.77 2.22; H16 -3.38 1.79 2.44; C17 -4.18 -0.08 1.86; H18 -5.09 0.51 1.70; C19 -4.57 -1.42 2.49; H20 -4.62 -1.19 3.57; H21 -5.60 -1.60 2.16; C22 -3.83 -2.79 2.33; H23 -4.46 -3.43 1.68; H24 -3.83 -3.28 3.32; C25 -2.42 -2.84 1.78; H26 -2.06 -3.95 1.78; C27 -1.37 -1.94 2.21; H28 -0.38 -2.40 2.18; C29 -1.61 -1.05 3.42; H30 -0.71 -1.09 4.04; H31 -2.42 -1.48 4.03; C32 -1.91 0.42 3.15; H33 -2.08 0.92 4.12; H34 -0.98 0.90 2.74; Ir(s) -0.51 1.55 -1.36; Ir(s) 0.09 -1.18 -1.50; Ir(s) 1.94 0.66 -0.81; Ir(s) -2.71 0.98 0.10; Ir(s) -2.07 -1.63 0.10; Ir(s) 4.27 -0.20 0.06; Ir(s) 2.48 -2.07 -0.76; Ir(s) 4.83 -2.91 0.02; Ir(s) -1.69 -4.30 -0.06; H(l) -4.75 2.79 2.20; H(l) 3.72 -5.18 2.14"}}, "notes": ["Ir(MeCp)(cod)* is bound differently on the clean face (Ir to 4 Ir; C to 1 Ir (×6)), so the two faces' values are of unlike states.", "On the clean face, the Ir–C distance is already 2.60 Å in the minimum before the saddle, which is past what counts as a bond. "], "doubts": ["Some of these results are doubtful; see the notes after them."], "notes_on_the_results": {"doubts": ["Ir(MeCp)(cod)* has a ring that lies on the surface, and holds its Ir by only one carbon, so it's well on the way to splitting.", "Ir(MeCp)(cod)* on the clean face has a ring that lies on the slab, and holds its Ir by only one carbon, so it's well on the way to splitting."]}, "run_times": ["a search for a fragment's layers with the learned potential PET-MAD (224 atoms): 5,634 s on 16 vCPUs (AMD EPYC).", "anneals by molecular dynamics, and relaxations with a learned potential, and not DFT (146 atoms): 61 s on one shared H100.", "relaxations with a learned potential, and not DFT (146 atoms): 1 s on one shared H100.", "rev-vdW-DF2 relaxation of a slab in our DFT code, 4 runs (146 atoms): 425 to 606 s each on 16 vCPUs (AMD EPYC).", "rev-vdW-DF2 single point on a slab in our DFT code, with a search for lower electronic states, 3 runs (146 to 180 atoms): 115 to 814 s each on 16 vCPUs (AMD EPYC, Intel Xeon).", "a search for a fragment's poses with the learned potential PET-MAD (154 atoms): 2,899 s on 16 vCPUs (Intel Xeon).", "a search for a step's saddles with the learned potential PET-MAD, 2 runs (154 to 180 atoms): 8,926 to 9,112 s each on 16 vCPUs (AMD EPYC, Intel Xeon).", "a search for a fragment's poses among spectators with the learned potential PET-MAD (180 atoms): 2,271 s on 16 vCPUs (Intel Xeon).", "rev-vdW-DF2 search for a saddle and its ends in our DFT code, with the learned potential PET-MAD choosing the steps, 2 runs (180 atoms): 6,746 to 9,182 s each on 16 vCPUs (AMD EPYC, Intel Xeon).", "r²SCAN+rVV10 single point on a slab in our DFT code, with a search for lower electronic states, 2 runs (146 to 180 atoms): 250 to 474 s each on 16 vCPUs (AMD EPYC, Intel Xeon).", "optB88-vdW single point on a slab in our DFT code, with a search for lower electronic states, 2 runs (146 to 180 atoms): 90 to 122 s each on 16 vCPUs (AMD EPYC).", "RPBE single point on a slab in our DFT code, with a search for lower electronic states, 2 runs (146 to 180 atoms): 87 to 312 s each on 16 vCPUs (AMD EPYC, Intel Xeon).", "rev-vdW-DF2 force constants of an adsorbate by finite differences in our DFT code, 6 runs (180 atoms): 2,322 to 6,259 s each on 16 vCPUs (Intel Xeon)."]}